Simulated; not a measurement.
{"material": "amorphous In₂O₃", "defect": "Hf in place of In", "method": "These results are calculated by density functional theory, in the hybrid HSE06 unless a key names another functional. The film is modelled by 6 periodic cells, with no surface, which were chosen from 8 for a low energy and a wide gap. First the learned potential PET-MAD-S 1.6 quenched them from the melt at about 60 K/ps, with springs to keep hot anions from pairing. r²SCAN then aged each by keeping whichever of over 100 local disturbances lowered it, and r²SCAN+rVV10 relaxed it to zero stress. Plain r²SCAN then relaxed its atoms once more. Each site is a random In atom of a cell. The film only relaxes about the defect, and isn't melted or annealed with it, so an impurity that was there during growth may be bonded otherwise. Our plane-wave PAW DFT code relaxed each charge at fixed volume and spin, first in r²SCAN (500 eV) from distorted starts and from the neighbouring charges' structures, and then in HSE06 (450 eV) from the best of those, at the k-point (¼, ¼, ¼), with Γ too for the band edges. Spin–orbit coupling and zero-point motion are left out. Charged cells have Kumagai and Oba's correction, and vertical levels that of Gake et al., both in our own code, with the film's dielectric constants from perturbation theory in r²SCAN, at Γ in one to three of its cells.", "known_error": "In our tests, mostly on vacancies, H and main-group guests in oxides and nitrides, a site's thermodynamic level in HSE06 moved by 0.05 eV in VASP at the same structures (root mean square), by 0.2 in a cell four times as large, and by 0.2 with 60% more starts, which moved a mean of six sites by 0.1. Most hardly moved, and a few by 1 eV or more. Those starts moved HSE06's vertical levels by 0.4 eV, and formation energies in both HSE06 and r²SCAN by 0.2, apart from two sites in Si₃N₄. Where we compared them, HSE06's gaps of such cells lay from about 1.5 eV under measured ones (SiO₂ and AlN) to about 1 over (Nb₂O₅), so whether a level near an edge is in a real film's gap isn't settled.", "check_against_measurements": "In HSE06, eleven vertical levels in amorphous oxides were 0.9 eV from measured absorption, photoemission and detrapping energies (root mean square), which misses our bar of 0.6, though an absorption also has the attraction that these leave out. The error in a change was 1.2 eV, against 2.1 for predicting none. HSE06's thermodynamic levels in two silicate glasses failed against redox potentials in melts: under 80% of pairs were in order, and changes were worse than predicting none. A melt compensates each charge and these cells don't, and the errors follow the defect's charge, by about 1 eV for each unit.", "definitions": "A level is the Fermi level at which two relaxed charges are equal in energy, whatever barrier lies between them. A vertical level keeps the atoms of its first charge, and has no attraction between electron and hole. Each method's edges are its own highest filled and lowest empty levels of the same cell with nothing added. They can be tail states, and they and the film's own traps can lie on the miscoordinated atoms that a fast quench leaves. U is the level at which a charge gains an electron less that at which it loses one. It is given only at sites where every carrier is on or beside the defect, and the spin on the Hf changes in both steps with no bond between anions made or broken, so its mean needn't be the difference of the mean levels. A carrier counts as spread if under about half of it lies in a sphere of 15 atoms' volume. So small a cell can't hold a shallow, hydrogen-like state. A state with no unpaired electron is spin-restricted. Each method has its own state of each charge, which is the lowest that it found, except that one with a spread carrier has to be 0.7 eV lower to count, and one with a carrier trapped elsewhere 0.5 eV. Charges that weren't tried can be lower, as the film itself can trap further carriers. A bond is any contact within 0.45 Å of the covalent radii's sum that no third atom bridges at over 80°. Formation energies have the Fermi level at the method's own valence edge, and exchange atoms with hcp Hf and tetragonal In. They leave out what the glass itself gained, where undoing the defect shows a gain. If the Hf held all the change, its formal valence would be the charge plus 3. An atom's spin or share is that in its Voronoi cell.", "charges_tried": ["+1", "0", "−1"], "site": "5 of 6", "place_angstrom": [2.03, 4.19, 6.14], "bonds_of_the_In_that_was_there_in_r2scan": "O at 2.08, O at 2.12, O at 2.16, O at 2.17, O at 2.24 Å", "the_host_cells_atoms_by_number_of_bonds_in_r2scan": {"In": {"4": 1, "5": 16, "6": 25}, "O": {"3": 18, "4": 45}}, "structure_before_relaxing_made_from_the_r2scan_host": {"lattice_angstrom": [[11.082, 0.088, -0.515], [0.084, 11.219, 0.023], [-0.516, 0.017, 11.372]], "positions_angstrom": {"In1": [3.21, 7.1, 1.6], "In2": [7.76, 7.06, 2.15], "In3": [7.23, 2.77, 7.62], "In4": [1.59, 1.68, 11.07], "In5": [4.67, 5.06, 7.81], "In6": [4.17, 2.0, 8.85], "In7": [0.44, 5.51, 0.31], "In8": [4.69, 6.57, 4.82], "In9": [-0.03, 9.4, 11.03], "In10": [6.62, 4.74, 10.38], "In11": [10.27, 2.87, 4.94], "In12": [7.79, 0.8, 4.27], "In13": [5.88, 9.59, 2.87], "In14": [7.46, 8.31, 5.59], "In15": [10.37, 0.81, 7.76], "In16": [8.93, 3.39, 1.87], "In17": [9.41, 5.43, 7.63], "In18": [0.04, 0.72, 2.55], "In19": [10.26, 8.63, 7.57], "In20": [7.61, 4.67, 4.9], "In21": [3.17, 10.27, 1.17], "In22": [5.38, -0.2, 6.3], "In23": [1.41, 6.4, 8.99], "In24": [2.42, 9.97, 8.76], "In25": [5.77, 4.24, 2.2], "In26": [1.27, 4.18, 2.99], "In27": [5.88, 1.47, 0.74], "In28": [9.35, 2.78, 10.25], "In29": [10.54, 6.9, 4.77], "In30": [8.58, 10.85, 1.21], "In31": [5.67, 8.15, 8.27], "In32": [0.11, 8.11, 2.44], "In33": [7.49, 10.87, 8.99], "In34": [2.67, 9.39, 4.57], "In35": [10.71, 10.42, 4.84], "In36": [3.27, 1.39, 3.31], "In37": [5.89, 9.52, -0.27], "In38": [2.15, 0.8, 6.39], "In39": [2.9, 4.56, 11.06], "In40": [8.24, 7.45, 10.25], "In41": [4.92, 3.01, 5.35], "O42": [6.7, 10.21, 4.72], "O43": [1.82, 8.74, 1.4], "O44": [0.97, 8.45, 9.26], "O45": [10.6, 10.17, 0.95], "O46": [9.93, 4.34, 0.31], "O47": [9.5, 8.92, 5.66], "O48": [8.37, 2.82, 3.85], "O49": [9.68, 10.19, 8.94], "O50": [6.86, 9.66, 7.29], "O51": [3.96, 1.11, 5.29], "O52": [8.23, 4.2, 9.09], "O53": [4.55, 5.49, 1.16], "O54": [7.71, 6.32, 0.2], "O55": [0.66, 10.52, 7.33], "O56": [10.6, 7.63, -0.2], "O57": [1.55, 10.74, 10.7], "O58": [6.84, 0.37, 2.34], "O59": [4.86, 2.38, 2.39], "O60": [2.57, 0.8, 8.45], "O61": [7.72, 5.04, 2.74], "O62": [6.73, 0.17, 10.93], "O63": [2.75, 3.33, 4.2], "O64": [5.63, 3.45, 9.09], "O65": [1.21, 6.13, 2.27], "O66": [6.93, 8.95, 9.85], "O67": [3.42, 7.65, 3.67], "O68": [1.97, 0.9, 1.71], "O69": [6.42, 7.64, 3.71], "O70": [8.74, 7.32, 8.28], "O71": [9.57, 11.17, 3.2], "O72": [7.42, 9.04, 1.39], "O73": [0.33, 4.84, 4.98], "O74": [9.01, 3.77, 6.41], "O75": [10.92, 2.77, 2.84], "O76": [11.05, 2.01, 9.34], "O77": [1.33, 0.1, 4.44], "O78": [5.76, 7.34, 6.39], "O79": [4.69, 11.21, 0.14], "O80": [4.67, 8.66, 1.22], "O81": [0.08, 6.66, 7.31], "O82": [2.88, 4.98, 8.99], "O83": [5.43, 4.7, 4.19], "O84": [6.99, 3.3, 0.66], "O85": [9.53, 1.6, 0.71], "O86": [5.79, 12.0, 8.19], "O87": [5.74, 6.25, 9.14], "O88": [3.49, 2.55, 10.79], "O89": [9.59, 0.9, 5.74], "O90": [1.75, 3.68, 0.8], "O91": [9.65, 7.33, 2.91], "O92": [4.15, 9.03, 9.37], "O93": [0.89, 2.47, 6.62], "O94": [6.27, 4.3, 6.54], "O95": [0.7, 8.58, 4.52], "O96": [3.92, 10.51, 3.19], "O97": [3.43, 9.99, 6.46], "O98": [1.84, 6.4, 11.13], "O99": [6.57, 1.68, 5.75], "O100": [8.49, 1.46, 8.64], "O101": [3.35, 5.79, 6.27], "O102": [3.7, 3.16, 7.07], "O103": [-0.19, 5.17, 9.62], "O104": [8.58, 6.38, 5.56], "Hf105": [2.03, 4.19, 6.14]}}, "gap_in_hse06_ev": 2.21, "gap_in_r2scan_ev": 1.24, "levels": [{"charges": "+1/0", "above_valence_edge_in_hse06_ev": null, "below_conduction_edge_in_hse06_ev": null, "notes_on_hse06": ["Here there is no value, as a carrier is spread over the cell at charge 0."]}, {"charges": "0/−1", "above_valence_edge_in_hse06_ev": null, "below_conduction_edge_in_hse06_ev": null, "notes_on_hse06": ["Here there is no value, as a carrier is spread over the cell at charge 0 and −1."]}], "states_in_hse06": [{"charge": "+1", "unpaired_electrons": 0, "lowest_of_the_charges_tried_at_fermi_levels": "throughout the gap", "formation_energy_in_r2scan_ev": -6.92, "correction_included_in_hse06_ev": 0.23, "bonds_of_the_added_Hf": "O at 2.00, O at 2.02, O at 2.04, O at 2.05, O at 2.15 Å", "unpaired_electrons_tried_in_either_method": [0], "starts": {"HSE06": 2, "r²SCAN": 6}, "largest_force_ev_per_angstrom": 0.027, "relaxed_positions_of_atoms_that_moved_over_0.15_angstrom": {"In26": [1.17, 4.15, 2.82], "O46": [10.05, 4.28, 0.4], "O93": [1.02, 2.53, 6.47], "Hf105": [2.1, 4.17, 5.88]}}, {"charge": "0", "unpaired_electrons": 1, "carriers": "some spread over the cell", "bonds_of_the_added_Hf": "O at 1.99, O at 2.02, O at 2.03, O at 2.05, O at 2.16 Å", "atoms_with_most_spin": [{"atom": "In34", "spin": 0.02, "from_the_added_atom_angstrom": 5.4, "bonds": "O at 2.09, O at 2.11, O at 2.13, O at 2.17, O at 2.32 Å"}], "unpaired_electrons_tried_in_either_method": [1], "starts": {"HSE06": 2, "r²SCAN": 7}, "largest_force_ev_per_angstrom": 0.014, "relaxed_positions_of_atoms_that_moved_over_0.15_angstrom": {"In26": [1.17, 4.14, 2.79], "O46": [10.08, 4.28, 0.42], "O86": [5.68, 11.89, 8.22], "O93": [1.02, 2.54, 6.48], "Hf105": [2.1, 4.17, 5.87]}}, {"charge": "−1", "unpaired_electrons": 0, "carriers": "some spread over the cell", "bonds_of_the_added_Hf": "O at 1.99, O at 2.02, O at 2.03, O at 2.05, O at 2.16 Å", "unpaired_electrons_tried_in_either_method": [0, 2], "starts": {"HSE06": 2, "r²SCAN": 10}, "largest_force_ev_per_angstrom": 0.01, "relaxed_positions_of_atoms_that_moved_over_0.15_angstrom": {"In26": [1.15, 4.13, 2.77], "In41": [5.07, 2.96, 5.38], "O46": [10.12, 4.27, 0.45], "O63": [2.67, 3.41, 4.1], "O86": [5.65, 11.83, 8.24], "O93": [1.02, 2.55, 6.48], "Hf105": [2.1, 4.18, 5.85]}}]}